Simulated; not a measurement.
{"material": "amorphous SiO₂/largely crystalline HfO₂ with an oxide layer of Nd", "family": "dipole layers between amorphous silica and largely crystalline hafnia", "design": {"dopant": "Nd", "codopant": null, "share": 50}, "added_cations_1e14_per_cm2": {"Nd": 7.26}, "method": "Learned potentials made this structure. NEP89 quenched the two films, and PET-MAD relaxed them, and then, with every mass set to 25 u, melted the middle of the stack at 5000 K, held it at 3200 K for 4.5 ps, cooled it to 1400 K in 9 ps and then to 100 K, and relaxed it. r²SCAN in our DFT code at 500 eV (PAW, Γ point, dipole correction) then relaxed it for up to 12 steps, towards 0.12 eV/Å. Atoms tagged 0 stayed where the potentials put them, and those tagged 2 moved as one body. The undoped stacks' and crystalline oxides' values were calculated beforehand in our DFT code, with the same PAW files. A threshold shift is the vacuum step of a blank, which is the same stack with a layer of HfO₂, less this stack's. The learned potential is poor for open 4f shells, so it melted La in place of Nd, and only the DFT relaxation tells the two apart. There Nd is trivalent, with its 4f electrons held in the core, so their levels are left out of the gap.", "check_against_measurements": "This method missed its check: for six elements, differences between mean shifts were 0.32 V off, where 0.25 was allowed and predicting no change gives 0.44. That supports a large change's direction, and not its size. The other quantities are unchecked. No measured shift was compared for Nd.", "limits": "There is no silicon channel, gate metal or fixed charge, and the layer was put at the interface by hand. The potentials have no explicit long-range electrostatics. PET-MAD's energies favour large dipoles more than r²SCAN's do, so it probably exaggerates differences between layers. The slab's free faces can set its gap. The melt's height is fixed by an assumed volume for each oxide, which the added thickness mostly repeats.", "note": "This is one small glass. Its step scatters from glass to glass by 0.6 to 1.2 V, depending on the layer, so only the mean of many is a prediction. A state's shares are as our DFT code divides it among the atoms, and another division would give other shares.", "caution": "Some of these results are doubtful; see the notes after them.", "zero_of_the_shifts": "The blank only adds HfO₂ to HfO₂, which should shift nothing, yet its vacuum step lies 0.26 ± 0.05 V from that of the stack with no layer, for an unknown cause. So the zero of these shifts is unsure by about that much, and those from the blank were mostly more negative than the measured ones.", "threshold_shift_of_all_cells_V": {"mean": -0.508, "standard_error": 0.069, "cells": 127, "mean_from_the_stack_with_no_layer": -0.242}, "r2SCAN": {"vacuum_step_hafnia_less_silica_eV": -2.048, "slab_gap_eV": 3.853, "highest_filled_state_shares": {"O": 0.95, "Si": 0.0, "Hf": 0.01, "Nd": 0.04}, "lowest_empty_state_shares": {"O": 0.4, "Si": 0.0, "Hf": 0.6, "Nd": 0.0}, "threshold_shift_V": 0.19, "largest_force_left_eV_per_angstrom": 0.874, "dopants": {"Nd": {"effective_coordination_number": 5.34, "oxygen_bond_angstrom": 2.383, "share_of_its_oxygens_on_Si": 0.57, "share_of_its_oxygens_on_Hf": 0.43}}, "Si_O_Si_bridges": 41, "oxygens_on_one_Si": 14, "O_O_bonds": 0}, "structure_from_the_learned_potentials": {"cell_angstrom": [10.5, 10.5, 30.0], "elements": "O O Si O Si O O O O O Si Si O O O O O O O Si O O Si O O O O O Si O O O O Si O Si O Si O O Si O O O Si O O O Si O Si Si Si Si Si O O O O O O O O O Si Si Si Si O Si O Si Hf O O O Hf Hf O O O O O O Hf Hf O O O O O O O O O O O O O O O Hf Hf O O Hf Hf O O Hf Hf O O O Hf O O Hf Hf Hf O Hf O O O O O Hf O O Hf Hf O Hf O O O O Hf Hf O O Hf Hf O O Nd O O Nd Nd Nd O Nd O O O O O O Nd O Nd Nd", "tags": "00010011011110000011101100110101000001010110010010111111110011111000000011221221212122212111122122222211211112222122112211212112221121111212111211111111111111111111", "positions_angstrom": [[3.497, 2.172, 6.59], [4.709, 10.22, 8.917], [0.591, 2.062, 8.952], [7.434, 2.567, 9.592], [2.102, 1.363, 6.6], [1.678, 7.81, 5.492], [0.86, 1.99, 10.539], [4.41, 7.382, 14.079], [9.574, 1.588, 8.608], [8.602, 0.541, 10.847], [6.077, 3.408, 9.521], [7.631, 8.947, 16.914], [5.791, 3.863, 11.042], [1.025, 2.388, 5.934], [9.637, 4.157, 6.683], [4.038, 8.484, 6.144], [7.383, 0.137, 8.559], [5.687, 0.768, 6.75], [3.971, 6.334, 11.366], [6.245, 4.775, 12.29], [10.059, 4.678, 13.656], [10.448, 8.305, 9.225], [4.45, 10.321, 10.5], [10.292, 5.952, 10.521], [1.365, 6.654, 7.872], [8.922, 6.267, 8.303], [8.337, 7.734, 10.588], [2.255, 7.687, 10.149], [2.509, 8.99, 6.25], [2.01, 1.885, 12.92], [2.26, 10.498, 5.724], [3.086, 0.594, 10.826], [4.19, 7.248, 8.52], [8.236, 1.189, 9.427], [9.948, 6.637, 5.957], [6.011, 10.142, 7.891], [7.526, 5.428, 6.263], [3.853, 7.446, 10.171], [5.747, 3.474, 6.664], [5.227, 10.472, 14.076], [4.978, 2.168, 7.204], [7.779, 0.088, 16.9], [7.377, 8.344, 18.496], [4.911, 2.234, 8.847], [9.001, 5.64, 6.811], [6.752, 6.226, 11.855], [5.216, 6.1, 6.624], [1.629, 1.094, 8.148], [8.901, 3.583, 13.633], [0.963, 3.523, 8.311], [3.883, 6.247, 13.058], [9.48, 7.027, 9.657], [6.211, 10.295, 12.811], [2.348, 1.954, 11.343], [7.724, 7.535, 12.086], [4.992, 5.01, 13.315], [9.348, 2.448, 12.536], [2.917, 3.406, 11.02], [6.573, 4.87, 8.717], [2.074, 9.091, 7.802], [4.828, 0.844, 16.867], [5.616, 0.444, 11.429], [7.424, 0.845, 13.208], [6.824, 8.842, 12.484], [8.869, 0.868, 12.396], [6.244, 4.941, 7.11], [4.938, 7.596, 7.152], [1.471, 7.997, 8.798], [6.199, 8.6, 7.424], [1.042, 6.544, 6.273], [1.518, 5.007, 5.99], [0.704, 3.779, 6.709], [8.237, 6.526, 19.317], [4.602, 10.388, 20.841], [6.391, 6.493, 22.693], [9.891, 3.97, 22.503], [6.501, 9.232, 20.352], [8.14, 5.378, 22.985], [8.136, 9.257, 24.439], [8.207, 10.444, 20.832], [6.39, 3.969, 22.501], [6.384, 0.344, 19.113], [2.89, 6.493, 22.695], [8.172, 5.162, 20.879], [4.64, 5.379, 22.985], [1.139, 0.13, 22.971], [8.143, 6.818, 24.505], [0.766, 2.831, 16.368], [9.889, 1.25, 22.685], [4.924, 7.959, 20.079], [6.298, 8.42, 16.139], [8.062, 7.851, 20.8], [9.916, 2.431, 18.603], [4.638, 9.258, 24.443], [4.64, 6.818, 24.508], [1.178, 9.887, 20.74], [6.387, 9.221, 22.489], [4.638, 4.004, 24.454], [9.89, 6.496, 22.683], [4.638, 1.562, 24.5], [9.89, 9.224, 22.487], [6.391, 7.968, 24.076], [9.403, 3.683, 16.907], [2.864, 4.904, 18.797], [2.89, 9.219, 22.489], [8.211, 1.166, 18.725], [9.937, 3.574, 20.367], [1.038, 5.724, 16.912], [5.096, 3.858, 15.94], [1.139, 5.378, 22.984], [9.89, 7.966, 24.07], [1.141, 4.004, 24.456], [1.139, 1.562, 24.502], [2.96, 2.391, 18.493], [2.89, 7.967, 24.076], [2.889, 1.245, 22.684], [8.976, 8.245, 16.389], [4.417, 6.312, 19.046], [9.89, 2.712, 24.083], [6.39, 2.711, 24.081], [9.741, 10.307, 18.765], [3.043, 9.063, 20.388], [8.139, 4.004, 24.457], [6.412, 5.489, 18.964], [2.888, 3.969, 22.5], [4.568, 5.118, 20.832], [8.512, 5.36, 16.209], [4.638, 0.129, 22.969], [1.135, 6.817, 24.505], [6.389, 1.246, 22.687], [9.78, 9.157, 20.388], [4.514, 1.053, 18.807], [8.139, 1.562, 24.504], [2.865, 3.551, 20.323], [1.061, 5.077, 20.713], [3.144, 10.084, 18.679], [9.661, 4.956, 18.783], [1.138, 9.257, 24.442], [1.042, 6.09, 18.851], [8.14, 0.132, 22.97], [4.342, 6.436, 17.08], [1.168, 2.521, 20.546], [6.411, 3.958, 20.422], [2.89, 2.711, 24.079], [1.908, 10.334, 15.942], [4.483, 8.74, 10.882], [0.691, 1.135, 14.52], [10.135, 7.485, 19.279], [8.817, 2.773, 15.054], [6.417, 1.87, 15.552], [4.082, 9.268, 15.705], [2.88, 4.181, 16.491], [8.681, 7.218, 13.322], [10.047, 6.814, 15.041], [7.974, 2.66, 20.27], [7.354, 4.064, 13.285], [9.882, 10.405, 13.136], [2.39, 5.779, 13.457], [7.678, 2.706, 17.449], [2.527, 7.388, 19.389], [1.174, 4.74, 11.724], [4.857, 2.67, 20.131], [1.196, 0.885, 18.011], [6.119, 5.963, 15.605]]}, "structure_after_r2SCAN": {"cell_angstrom": [10.5, 10.5, 30.0], "elements": "O O Si O Si O O O O O Si Si O O O O O O O Si O O Si O O O O O Si O O O O Si O Si O Si O O Si O O O Si O O O Si O Si Si Si Si Si O O O O O O O O O Si Si Si Si O Si O Si Hf O O O Hf Hf O O O O O O Hf Hf O O O O O O O O O O O O O O O Hf Hf O O Hf Hf O O Hf Hf O O O Hf O O Hf Hf Hf O Hf O O O O O Hf O O Hf Hf O Hf O O O O Hf Hf O O Hf Hf O O Nd O O Nd Nd Nd O Nd O O O O O O Nd O Nd Nd", "tags": "00010011011110000011101100110101000001010110010010111111110011111000000011221221212122212111122122222211211112222122112211212112221121111212111211111111111111111111", "positions_angstrom": [[3.497, 2.172, 6.59], [4.709, 10.22, 8.917], [0.591, 2.062, 8.952], [7.428, 2.558, 9.631], [2.102, 1.363, 6.6], [1.678, 7.81, 5.492], [0.948, 1.966, 10.522], [4.212, 7.672, 13.71], [9.574, 1.588, 8.608], [8.671, 0.402, 10.752], [6.06, 3.391, 9.507], [8.078, 8.808, 16.344], [5.729, 3.809, 11.041], [1.025, 2.388, 5.934], [9.637, 4.157, 6.683], [4.038, 8.484, 6.144], [7.383, 0.137, 8.559], [5.687, 0.768, 6.75], [3.857, 6.26, 11.282], [6.282, 4.804, 12.166], [10.256, 4.677, 13.237], [10.448, 8.305, 9.225], [4.532, 10.287, 10.502], [10.485, 5.886, 10.408], [1.365, 6.654, 7.872], [8.922, 6.267, 8.303], [8.544, 7.62, 10.727], [2.269, 7.758, 10.152], [2.509, 8.99, 6.25], [2.319, 2.406, 12.678], [2.26, 10.498, 5.724], [3.211, 0.612, 10.907], [4.19, 7.248, 8.52], [8.236, 1.189, 9.427], [9.948, 6.637, 5.957], [6.011, 10.142, 7.891], [7.526, 5.428, 6.263], [3.852, 7.457, 10.14], [5.747, 3.474, 6.664], [5.403, 10.52, 13.898], [4.978, 2.168, 7.204], [8.194, -0.053, 16.405], [7.92, 8.093, 17.893], [4.911, 2.234, 8.847], [9.001, 5.64, 6.811], [6.657, 6.233, 11.563], [5.216, 6.1, 6.624], [1.629, 1.094, 8.148], [9.06, 3.621, 13.251], [0.963, 3.523, 8.311], [3.925, 6.324, 12.963], [9.576, 6.962, 9.652], [6.401, 10.259, 12.68], [2.527, 2.073, 11.102], [7.708, 7.389, 12.09], [5.134, 5.193, 13.293], [9.309, 2.503, 12.112], [3.023, 3.425, 10.443], [6.573, 4.87, 8.717], [2.074, 9.091, 7.802], [5.316, 0.649, 16.521], [5.801, 0.387, 11.295], [7.65, 0.76, 13.097], [6.936, 8.773, 12.429], [9.053, 0.881, 12.229], [6.244, 4.941, 7.11], [4.938, 7.596, 7.152], [1.471, 7.997, 8.798], [6.199, 8.6, 7.424], [1.042, 6.544, 6.273], [1.518, 5.007, 5.99], [0.704, 3.779, 6.709], [8.773, 6.221, 18.63], [5.076, 10.066, 20.289], [6.915, 6.178, 22.104], [10.415, 3.655, 21.914], [7.032, 8.875, 19.764], [8.664, 5.063, 22.396], [8.66, 8.942, 23.85], [8.742, 10.132, 20.259], [6.914, 3.654, 21.913], [6.889, 0.035, 18.646], [3.414, 6.178, 22.106], [8.689, 4.894, 20.261], [5.164, 5.064, 22.396], [1.663, -0.185, 22.382], [8.667, 6.503, 23.916], [1.191, 2.798, 15.879], [10.413, 0.935, 22.096], [5.431, 7.675, 19.428], [6.72, 8.264, 15.64], [8.584, 7.533, 20.161], [10.393, 2.13, 18.063], [5.162, 8.943, 23.854], [5.164, 6.502, 23.92], [1.694, 9.606, 20.165], [6.911, 8.906, 21.901], [5.162, 3.689, 23.866], [10.414, 6.181, 22.094], [5.162, 1.247, 23.911], [10.414, 8.909, 21.899], [6.915, 7.653, 23.487], [9.803, 3.453, 16.526], [3.351, 4.584, 18.072], [3.414, 8.904, 21.9], [8.7, 0.856, 18.255], [10.463, 3.267, 19.843], [1.508, 5.806, 16.31], [5.585, 3.759, 15.547], [1.663, 5.063, 22.395], [10.414, 7.651, 23.482], [1.665, 3.689, 23.867], [1.663, 1.247, 23.913], [3.427, 2.021, 18.17], [3.414, 7.652, 23.487], [3.413, 0.93, 22.095], [9.465, 8.228, 15.788], [4.902, 6.006, 18.442], [10.414, 2.397, 23.494], [6.914, 2.396, 23.493], [10.265, 10.033, 18.201], [3.54, 8.747, 19.803], [8.662, 3.689, 23.869], [6.901, 5.237, 18.33], [3.412, 3.654, 21.911], [5.067, 4.844, 20.226], [8.968, 5.34, 16.151], [5.162, -0.186, 22.381], [1.659, 6.502, 23.917], [6.913, 0.93, 22.098], [10.305, 8.852, 19.781], [4.997, 0.76, 18.422], [8.663, 1.247, 23.915], [3.358, 3.302, 19.731], [1.64, 4.776, 20.16], [3.625, 9.74, 18.086], [10.274, 4.642, 18.269], [1.662, 8.942, 23.853], [1.575, 5.81, 18.284], [8.664, -0.183, 22.381], [4.756, 6.303, 16.48], [1.653, 2.238, 20.043], [6.96, 3.672, 19.803], [3.414, 2.396, 23.491], [2.349, 10.36, 15.502], [4.526, 8.704, 10.885], [1.196, 1.201, 14.158], [10.663, 7.193, 18.677], [9.064, 2.809, 14.671], [6.766, 1.776, 15.251], [4.437, 9.176, 15.485], [3.359, 4.429, 15.555], [8.344, 6.817, 13.466], [10.411, 6.599, 14.706], [8.517, 2.362, 19.816], [7.481, 4.166, 13.107], [10.202, 10.588, 12.952], [2.58, 5.546, 13.523], [8.069, 2.534, 17.135], [3.042, 7.034, 18.91], [1.52, 4.768, 11.493], [5.412, 2.408, 19.643], [1.715, 0.694, 17.564], [6.788, 5.85, 15.283]]}, "notes_on_the_results": {"known_limit": "Where our DFT code holds a lanthanide's 4f shell in the core, it uses pslibrary's PAW files with an added f projector. That projector was set by agreement with VASP, so a repeat in VASP isn't wholly independent. "}, "run_times": ["melt and quench of 2 cells with the learned potential PET-MAD, 64 runs (164 atoms): 2,869 to 5,592 s each on 4 vCPUs (AMD EPYC, Intel Xeon).", "r²SCAN relaxation in our DFT code, 127 runs (164 atoms): 146 to 1,504 s each on 16 vCPUs (AMD EPYC, Intel Xeon).", "HSE06 single point in our DFT code, 4 runs (164 atoms): 504 to 680 s each on 16 vCPUs (AMD EPYC, Intel Xeon)."]}